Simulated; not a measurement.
{"formula": "FrTaB2O6", "space_group": "Pmn2_1", "property": "refractive index and optical absorption", "method": {"name": "r²SCAN by independent particles, moved to HSE06's gap, without excitons, local fields, phonons or spin–orbit coupling", "program": "dft", "known_error": "In our tests on 54 crystals with direct gaps over 1.2 eV, it missed the refractive index measured below the gap by 3% on average, while Abbe numbers were about a quarter too high, and absorption near the edge was often only half the measured."}, "notes": ["The onsets share the error of HSE06's gap. In our tests on 35 oxides of early transition metals to which it gave over 4 eV, HSE06's gap was always wider than the measured one, mostly an edge of absorption, by 1.0 eV on average.", "The remaining notes are on the crystal's structure and ground state.", "Nearly all the compounds of Fr from which the hull is built are copies of like elements' compounds, so a missing competing phase is likelier than usual.", "In a wide-gap oxide of Ti, V, Nb, Ta, Mo or W, the gap in r²SCAN is typically 0 to 15% below the measured edge of absorption, by our tests."], "caution": "Some of these results are doubtful; see the notes after them.", "structure": {"cell": {"a": 7.639, "b": 3.927, "c": 9.856}, "sites": [["Fr", "2a", 0, 0.0078, 0], ["Ta", "2a", 0, 0.4591, 0.3842], ["B", "4b", 0.162, 0.5028, 0.6736], ["O", "2a", 0, 0.5103, 0.7395], ["O", "2a", 0, 0.9822, 0.3807], ["O", "4b", 0.1737, 0.484, 0.5368], ["O", "4b", 0.1922, 0.4841, 0.2515]], "relaxed_in": "r²SCAN", "starting_structure": "a guess, made by putting other elements into another crystal's structure, with its cell estimated from like compounds, by learned potentials and a fit to DFT's volumes"}, "values": {"refractive_index_at_long_wavelengths": 1.78, "electronic_permittivity": 3.18, "refractive_index_at_589_nm": 1.81, "refractive_index_at_589_nm_by_polarisation": {"along a": 1.8, "along b": 1.83, "along c": 1.81}, "birefringence_at_long_wavelengths": 0.026, "birefringence_at_589_nm": 0.034, "abbe_number": 39, "onset_of_direct_absorption_at_1_per_μm_eV": 5.59, "onset_above_band_gap_eV": 0.63, "onset_of_direct_absorption_at_10_per_μm_eV": 5.82, "direct_absorption_at_589_nm_per_μm": 0, "efficiency_of_an_ideal_solar_cell_0.5_μm_thick_by_direct_absorption_percent": 0.0}, "ground_state": {"method": "r²SCAN", "program": "dft", "energy_above_hull_meV_per_atom": 0, "magnetic_order": "none"}, "notes_on_the_results": {"notes": ["Every transition is moved up by 1.07 eV, which makes the least direct gap 5.26 eV, as in HSE06. The band gap in HSE06 is 4.96 eV, and without phonons nothing is absorbed between the two.", "The transition across r²SCAN's least direct gap, at Γ, is forbidden or nearly so: its Kane energy 2|p|²/m is under 0.01 eV. The first transition at that point whose mean Kane energy is 1 eV or more lies 0.64 eV higher.", "Direct absorption that is under 1 per μm, but can still matter in a thick piece, begins at the least direct gap of 5.26 eV.", "Some polarisation reaches 1 per μm at 5.49 eV, and at 5.64 eV all of them do, a spread of 0.15 eV. By axis, it is first reached at 5.49 eV along a, 5.64 eV along b and 5.63 eV along c.", "Up to 12 eV, the mean ε₂, smoothed by 0.1 eV, has a peak of 4.4 at 7.3 eV.", "Spin–orbit coupling, which is left out, narrows the least direct gap by 0.08 eV, and may move the onsets by as much."]}, "run_times": {"this_property": ["HSE06 single point with band energies (20 atoms, 20 k-points, bands at 6 k-points): 22 s on 16 vCPUs (Intel Xeon).", "r²SCAN single point with independent-particle optics, 2 runs (20 atoms, 60 k-points): 71 s (1 k-point for the optics, 46 empty bands) and 16 min (73 empty bands, k·p interpolation between the k-points) on 4 vCPUs (Intel Xeon).", "Together these used 74 vCPU-minutes."]}}